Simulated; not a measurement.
{"formula": "LaZn2Ga2", "space_group": "I4/mmm", "property": "Bader charges", "method": {"name": "r²SCAN, with Bader's analysis of the density", "program": "our DFT code", "known_error": "In our tests on over 100 crystals, our DFT code's and VASP's mean charges of an element differed by 0.01 e in the median, and by about 0.3 e at most, in perchlorates, where our DFT code's match a calculation with all the electrons."}, "notes": ["A Bader charge is not an oxidation state: in a salt it's usually smaller, and in an alloy it also counts how the atoms share the space.", "Our own script averages the atoms' charges, and gives any maximum of the density on a bond between two like atoms of a non-metal or metalloid to those atoms.", "Electrons between the atoms, as in an electride, count as an atom's unless the density has a maximum there."], "values": {"mean_charges_e": {"La": 1.47, "Zn": -0.39, "Ga": -0.34}, "mean_basin_volumes_Å3": {"La": 22.9, "Zn": 17.7, "Ga": 19.6}}, "structure": {"cell": {"a": 4.303, "c": 10.542}, "sites": [["La", "2a", 0, 0, 0], ["Zn", "4e", 0, 0, 0.3835], ["Ga", "4d", 0, 0.5, 0.25]], "relaxed_in": "r²SCAN", "starting_structure": "a calculated one from the Alexandria database"}, "ground_state": {"method": "r²SCAN", "program": "our DFT code", "energy_above_hull_meV_per_atom": 38, "magnetic_order": "none"}, "notes_on_the_results": {"notes": ["The remaining notes are on the crystal's structure and ground state.", "The crystal lies 38 meV per atom above another structure of this formula, one from Alexandria in space group I4/mmm too but with its atoms arranged differently."]}, "run_times": {"this_property": ["Our DFT code, r²SCAN single point with Bader charges (5 atoms, 864 k-points): 14 s on 4 vCPUs (AMD EPYC)."]}}